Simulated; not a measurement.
{"step": "HI* → H* + I*", "covered_by": "I*, 5 in the cell, or 5.1 a nm²", "face": "CsCl-type RuSi(110)", "about": "Part of a network of reactions for the thermal atomic layer deposition of RuSi on itself. The slab was cut from the crystal at rev-vdW-DF2's lattice (a = 2.931 Å), and is 6.3 Å thick, with its lowest 50% of atoms held and Ru and Si outermost. In rev-vdW-DF2 it had the lowest surface energy of 8 endings of 5 low-index faces that aren't polar, each in its smallest cell, at chemical potentials midway between those of the film's equilibria with its two neighbouring solids. In rev-vdW-DF2's tests of this slab with Cl, CO and an adatom, a finer k-mesh than the energies' moved an energy of adsorption by up to 0.03 eV (1.5%), a wider cell (where the site was the same) by 0.02 eV (1.1%), and more held layers by 0.04 eV (2.2%), where the percentages are of those energies' mean size. The film is taken to be this form of the crystal, though it may grow in another, or be amorphous.", "method": "Plane-wave PAW DFT in our DFT code. rev-vdW-DF2 made the structures and vibrations, from starts that learned potentials proposed, and r²SCAN+rVV10, optB88-vdW and RPBE are single points on those structures. optB88-vdW is close kin to rev-vdW-DF2, so their agreement shows little. RPBE has no dispersion, so it binds large fragments too weakly, to the slab and to each other. A star marks what is adsorbed. Energies are electronic, with no zero-point energy unless they say so. PET-MAD ran with D3 dispersion. The slab is Ru32Si32, with its lowest 32 atoms held, in a cell of 0.97 nm² by 22.5 Å, with a dipole correction. Its k-mesh is 2×2 shifted for structures and 3×3 for energies, which are extrapolated from a Gaussian smearing of 0.2 eV. Each energy had a search for lower electronic states. rev-vdW-DF2's also tested for a magnet, and the other methods have spin only where it found one. In a bond or a structure the slab's atoms are marked (s) and the layer's (l), and z is from the slab's highest atom under the layer alone. Atoms count as bonded within 1.22 times the sum of their covalent radii plus 0.1 Å, and hollows of different stacking aren't told apart. Wavenumbers are with the slab held still, so by the reduced mass the stretch of a bond to one of its atoms is too low, by up to about half where that atom is much the lighter. The layer is held still too, so the stretch of a heavy atom's bond to one of its light atoms can be several times too low. The layer's copies are spectators, and whatever the equation names is added to them. Every structure has that same count, which stay whole on the slab but are arranged anew, and its energy is taken against the layer alone, as its own search arranged it, which needn't be the lowest way. What is added can squeeze the spectators into the rest of a small cell, which can cost more than on a wide face at this coverage. Only a metal atom that is added, bare or in a complex, may bond to spectators, and not if one of its ligands is their like. Any other bond to one counts as another species, and so as another step. Whether such a layer would form, or last at a process's temperature, isn't tested here. Each reactant and product is at its lowest found, in a cell of its own with the whole layer.", "the_layer_alone_in_rev-vdW-DF2": {"copies_by_their_bonds": {"I to 2 Ru and 1 Si": 3, "I to 1 Ru": 1, "I to 1 Ru and 1 Si": 1}}, "search": "The learned potential PET-MAD began 18 scans and 40 guesses with the bonds half made, tried tops in 80 further arrangements of the spectators, and refined the lowest. DFT tried 3 of its lowest paths, and a lower one may exist. Moves between sites, of the spectators too, are taken to be faster than the step.", "known_errors": ["Against 15 barriers of small molecules on Ru, Rh, Ir and NiAl, derived from measurements (three are those of functionals that match molecular beams, one of them RPBE), the mean absolute error was 0.41 eV (46% of the mean size) in rev-vdW-DF2, 0.50 (55%) in r²SCAN+rVV10, 0.35 (39%) in optB88-vdW and 0.16 (18%) in RPBE. On average rev-vdW-DF2 put the 7 from the gas 0.56 eV (77%) too low, the 5 splittings on the surface 0.29 eV (31%) too low and the 3 recombinations 0.28 eV (22%) too high. In rev-vdW-DF2, 29 differences between them of over 0.2 eV (0.87 on average) were 58% off, and 86% had the right sign. So rev-vdW-DF2 missed our pass mark (0.2 eV and 25%, with differences under 50% off and 85% right in sign). RPBE met it. Trends between faces are barely tested. No measured case had a halogen, a precursor or a large ligand, or was on Mo or a silicide.", "That check is of clean faces. Among spectators only two values were checked, water's binding among O on Ru and CO's barrier to burning among O on Rh (with 0.44 of a layer, against the measured 0.5), and the mean absolute error was 0.18 eV (20% of the mean size) in rev-vdW-DF2, 0.33 (37%) in r²SCAN+rVV10, 0.18 (21%) in optB88-vdW and 0.27 (30%) in RPBE. These are too few for a pass.", "A lower arrangement may exist. A fragment that is no step's reactant has seldom had such a start.", "Of 161 random states and tops on covered faces, a search twice as long from another seed found one lower by over 0.1 eV for 29 (18%), by 1.12 eV at most, and only a higher one for 25. It found one for 1 of the 2 that had none.", "In 14 random cases with no spin in the narrower cells, VASP's r²SCAN+rVV10 gave the saddles' heights over their two ends within 0.008 eV of this program's on average (1.0% of their mean size), and 0.04 eV at worst."], "outcome": "The top is a saddle that was converged on DFT's forces, with a negative curvature along its mode. DFT relaxations from its two sides gave the structures before and after it. Those could stop at 0.05 eV/Å, so either may be a shelf and no true minimum.", "top_above_the_reactants_eV": {"covered": {"rev-vdW-DF2": 0.21, "r²SCAN+rVV10": 0.28, "optB88-vdW": 0.26, "RPBE": 0.29, "range": "0.08 eV, 31% of their mean size (0.07 eV without RPBE)"}, "clean": {"rev-vdW-DF2": 0.03, "r²SCAN+rVV10": 0.06, "optB88-vdW": 0.03, "RPBE": 0.06}}, "top_above_the_free_molecule_eV": {"covered": {"rev-vdW-DF2": -0.26, "r²SCAN+rVV10": -0.24, "optB88-vdW": -0.27, "RPBE": 0.64, "range": "0.91 eV, 258% of their mean size (0.03 eV without RPBE)", "signs": "differ, but only by RPBE's"}, "clean": {"rev-vdW-DF2": -0.54, "r²SCAN+rVV10": -0.59, "optB88-vdW": -0.52, "RPBE": 0.04}}, "top_above_the_products_eV": {"covered": {"rev-vdW-DF2": 0.52, "r²SCAN+rVV10": 0.48, "optB88-vdW": 0.61, "RPBE": 0.5, "range": "0.13 eV, 25% of their mean size (0.13 eV without RPBE)"}, "clean": {"rev-vdW-DF2": 1.29, "r²SCAN+rVV10": 1.38, "optB88-vdW": 1.26, "RPBE": 1.22}}, "reaction_energy_eV": {"covered": {"rev-vdW-DF2": -0.3, "r²SCAN+rVV10": -0.2, "optB88-vdW": -0.35, "RPBE": -0.21, "range": "0.15 eV, 57% of their mean size (0.15 eV without RPBE)", "signs": "agree"}, "clean": {"rev-vdW-DF2": -1.26, "r²SCAN+rVV10": -1.32, "optB88-vdW": -1.24, "RPBE": -1.16}}, "rise_of_the_top_from_the_clean_face_eV": {"rev-vdW-DF2": 0.27, "r²SCAN+rVV10": 0.35, "optB88-vdW": 0.25, "RPBE": 0.6, "range": "0.35 eV, 95% of their mean size (0.10 eV without RPBE)", "signs": "agree"}, "rates": {"about": "By transition-state theory, at kT/h over the highest in free energy of the top and the two sides, with no tunnelling, diffusion or count of equivalent paths. Where two fragments meet, a constant is per site, and is to be multiplied by both coverages. The adsorbate's atoms vibrate harmonically on a rigid slab, with imaginary modes and those under 50 cm⁻¹ raised to that, which understates the entropy of what is loosely bound. They leave out the layer's own vibrations and the entropy of its arrangements.", "°C": [200, 300, 400], "forward": {"rev-vdW-DF2_zero_point_change_to_the_top_eV": -0.08, "rev-vdW-DF2_prefactor_over_the_top_at_300_°C_per_s": "7.2e+12", "log10_rate_constant_per_s": {"rev-vdW-DF2": [11.4, 11.7, 11.9], "r²SCAN+rVV10": [10.7, 11.1, 11.4], "optB88-vdW": [10.9, 11.3, 11.5], "RPBE": [10.6, 11.1, 11.4], "range": [0.8, 0.6, 0.5], "range_without_RPBE": [0.7, 0.6, 0.5]}}, "backward": {"rev-vdW-DF2_zero_point_change_to_the_top_eV": -0.09, "rev-vdW-DF2_prefactor_over_the_top_at_300_°C_per_s": "8.0e+12", "log10_rate_constant_per_s": {"rev-vdW-DF2": [8.3, 9.2, 9.8], "r²SCAN+rVV10": [8.7, 9.5, 10.0], "optB88-vdW": [7.3, 8.3, 9.1], "RPBE": [8.5, 9.3, 9.9], "range": [1.4, 1.2, 0.9], "range_without_RPBE": [1.4, 1.2, 0.9]}}, "from_the_gas": {"about": "Of an ideal gas that is trapped at every collision, and then either leaves or takes this step, on 15 sites a nm². It assumes a free way to where the path begins, which may be a ready hole in the layer, so the real chance may be orders of magnitude lower.", "collisions_per_site_and_s_at_10_Pa": [7100.0, 6500.0, 6000.0], "log10_chance_per_collision_if_the_way_in_is_free": {"rev-vdW-DF2": [-0.1, -0.2, -0.4], "r²SCAN+rVV10": [-0.1, -0.3, -0.4], "optB88-vdW": [-0.1, -0.2, -0.3], "RPBE": [-9.0, -7.8, -6.9], "range": [8.9, 7.6, 6.6], "range_without_RPBE": [0.0, 0.1, 0.1]}}}, "in_rev-vdW-DF2": {"apart": {"HI*": "I to 1 Ru", "H*": "H to 1 Ru", "I*": "I to 1 Ru"}, "along_the_path": {"before": {"eV_against_the_top_on_the_structures_mesh": -0.22, "parting_I1–H2_Å": 1.68, "bonded": "I to 1 Ru"}, "top": {"eV_against_the_top_on_the_structures_mesh": 0.0, "parting_I1–H2_Å": 1.85, "bonded": "I to 1 Ru; H to 1 Ru"}, "after": {"eV_against_the_top_on_the_structures_mesh": -0.26, "parting_I1–H2_Å": 3.1, "bonded": "I to 1 Ru; H to 1 Ru and 1 Si"}}, "at_the_top": {"bonds_to_the_slab_Å": {"I1–Ru(s)": [2.78], "H2–Ru(s)": [2.0]}, "own_bonds_Å": {"I1–H2": 1.85}, "bader_charge_e": -0.04, "bader_charges_e": {"I1": -0.02, "H2": -0.02}, "work_function_eV": {"the_layer_alone": 5.14, "with_it": 5.12}, "wavenumbers_cm-1": "414i 42 80 109 425 913", "to_the_nearest_spectators_Å": ["H2–I(l) 2.65", "I1–I(l) 3.64", "I1–I(l) 4.10"], "structure_Å": "I1 0.00 0.00 2.57; H2 1.08 1.17 1.63; Ru(s) -0.27 -0.41 -0.17; Ru(s) 1.45 1.97 -0.17; I(l) 1.95 3.61 2.21; I(l) -2.28 -2.83 2.54; I(l) 1.86 -3.63 2.17"}}, "notes": ["On the clean face, the saddle's mode hardly changes the reacting I–H distance, so it's mainly another motion, such as a turn, a slide or an approach to the slab.", "In RPBE the reactant lies above the free molecule at this structure, so barriers and rates from that state mean little there."], "doubts": ["The barrier to getting through the layer from the gas has no estimate here, and may be what limits this step."], "run_times": ["a search for a fragment's layers with the learned potential PET-MAD (74 atoms): 927 s on 16 vCPUs (AMD EPYC).", "anneals by molecular dynamics, and relaxations with a learned potential, and not DFT (69 atoms): 64 s on one shared H100.", "relaxations with a learned potential, and not DFT (69 atoms): 2 s on one shared H100.", "rev-vdW-DF2 relaxation of a slab in our DFT code, 4 runs (69 atoms): 42 to 87 s each on 16 vCPUs (AMD EPYC).", "rev-vdW-DF2 single point on a slab in our DFT code, with a search for lower electronic states, 3 runs (69 to 71 atoms): 16 to 209 s each on 16 vCPUs (AMD EPYC).", "a search for a fragment's poses with the learned potential PET-MAD (66 atoms): 228 s on 16 vCPUs (AMD EPYC).", "a search for a step's saddles with the learned potential PET-MAD, 2 runs (66 to 71 atoms): 629 to 994 s each on 16 vCPUs (AMD EPYC, Intel Xeon).", "a search for a fragment's poses among spectators with the learned potential PET-MAD (71 atoms): 146 s on 16 vCPUs (AMD EPYC).", "rev-vdW-DF2 search for a saddle and its ends in our DFT code, with the learned potential PET-MAD choosing the steps (71 atoms): 494 s on 16 vCPUs (AMD EPYC).", "r²SCAN+rVV10 single point on a slab in our DFT code, with a search for lower electronic states, 2 runs (69 to 71 atoms): 155 to 209 s each on 16 vCPUs (Intel Xeon).", "optB88-vdW single point on a slab in our DFT code, with a search for lower electronic states, 2 runs (69 to 71 atoms): 35 to 51 s each on 16 vCPUs (AMD EPYC).", "RPBE single point on a slab in our DFT code, with a search for lower electronic states, 2 runs (69 to 71 atoms): 35 to 72 s each on 16 vCPUs (AMD EPYC, Intel Xeon).", "rev-vdW-DF2 force constants of an adsorbate by finite differences in our DFT code (71 atoms): 154 s on 16 vCPUs (Intel Xeon)."]}